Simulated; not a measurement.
{"formula": "Sr6N2Te3", "space_group": "R-3c", "property": "large polarons", "method": {"name": "r²SCAN+rVV10, by Fröhlich's model and Feynman's solution of it, from the band masses, the Born charges and the vibrations at Γ, with the response to a field in r²SCAN", "program": "dft", "known_error": "In our tests on six simple semiconductors and halides, the electrons' coupling lay within 20% of the value that follows from measurements in five (listed by Devreese, arXiv:cond-mat/0004497) and was half of it in CuCl (whose measured phonon we took from memory), and holes, edges of d or f bands and compounds of Pb, Bi or Po weren't tested."}, "notes": ["Spin–orbit coupling is left out. Where an edge is made of the levels of Te, other than s levels, it can change that carrier's mass severalfold, and the other values change with the mass.", "Masses are in electron masses, at the polar phonons' energy from each band edge, and α is the Fröhlich coupling. The model leaves out short-range forces, which can trap a carrier whatever its α.", "Here k is in the reciprocal vectors of the cell that is given.", "The remaining notes are on the crystal's structure and ground state.", "The gap in r²SCAN+rVV10 is typically 20 to 30% too narrow, by our tests."], "values": {"electron_frohlich_coupling": 1.11, "electron_polaron_binding_meV": 36, "electron_polaron_mass_m_e": 0.32, "hole_frohlich_coupling": 1.84, "hole_polaron_binding_meV": 59, "hole_polaron_mass_m_e": 0.98, "mean_longitudinal_polar_phonon_meV": 32}, "structure": {"cell": {"a": 12.637, "c": 13.842}, "sites": [["Sr", "36f", 0.0253, 0.1638, 0.3807], ["N", "6a", 0, 0, 0.25], ["N", "6b", 0, 0, 0], ["Te", "18e", 0.3799, 0, 0.25]], "relaxed_in": "r²SCAN+rVV10", "starting_structure": "a guess, made by putting other elements into another crystal's structure, and relaxing or resizing it with learned potentials"}, "ground_state": {"method": "r²SCAN+rVV10", "program": "dft", "energy_above_hull_meV_per_atom": 0, "magnetic_order": "none"}, "notes_on_the_results": {"notes": ["ε∞ is 5.78 and ε₀ is 13.8, and 1/ε∞ − 1/ε₀, as a mean over directions, is 0.100. The longitudinal polar modes that screen most lie between 15 and 53 meV. One mean stands for them only roughly.", "Electrons, at Γ: the conductivity mass is 0.26, and α uses ⟨√m⟩² = 0.26. Summed over the polar modes, α is 1.11, and with a mean phonon of 32 meV the length √(ħ/2mω) is 21.2 Å. The polaron is bound by 36.0 meV, and its mass is 0.32. Another valley at a point near k = (0.31, 0.31, 0), 0.10 eV further from the gap, is left out.", "Holes, at Γ: the conductivity mass is 0.63, and α uses ⟨√m⟩² = 0.74. Summed over the polar modes, α is 1.84, and with a mean phonon of 31 meV the length √(ħ/2mω) is 12.8 Å. The polaron is bound by 59.3 meV, and its mass is 0.98. With the band's anisotropy, the coupling is taken to add to the polaron's mass as α = 2.28 would in a round band. By direction and band, the masses run from about 0.29 to 1.3 or more, so one mass stands for them only roughly."]}, "run_times": {"this_property": ["r²SCAN+rVV10 finite-difference Γ-point phonons with their ground state (22 atoms, 32 k-points): 1.8 min on 16 vCPUs (AMD EPYC).", "r²SCAN DFPT permittivity and Born charges with their ground state (22 atoms, 32 k-points, further k-points of its own for the field's response): 31 s on 16 vCPUs (AMD EPYC).", "r²SCAN+rVV10 single point with band energies, 4 runs (22 atoms, 3×3×3 k-mesh): from 6 s (bands at 11 k-points) to 17 s (bands at 56 k-points) on 16 vCPUs (AMD EPYC), summing to 40 s.", "Together these used 48 vCPU-minutes."]}}